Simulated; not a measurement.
{"step": "H2* → 2 H*", "covered_by": "H*, 10 in the cell, or 9.1 a nm²", "face": "Ir(211)", "about": "Part of a network of reactions for the thermal atomic layer deposition of Ir on itself. The slab was cut from the crystal at rev-vdW-DF2's lattice (a = 3.859 Å), and is 8.5 Å thick, with its lowest 50% of atoms held. It has (111) terraces three atoms wide, between (100) steps. In rev-vdW-DF2's tests of this slab with Cl, CO and an adatom, a finer k-mesh than the energies' moved an energy of adsorption by up to 0.008 eV (0.4%), a wider cell (where the site was the same) by 0.009 eV (0.5%), and more held layers by 0.02 eV (1.2%), where the percentages are of those energies' mean size.", "method": "Plane-wave PAW DFT in our DFT code. rev-vdW-DF2 made the structures and vibrations, from starts that learned potentials proposed, and r²SCAN+rVV10, optB88-vdW and RPBE are single points on those structures. optB88-vdW is close kin to rev-vdW-DF2, so their agreement shows little. RPBE has no dispersion, so it binds large fragments too weakly, to the slab and to each other. A star marks what is adsorbed. Energies are electronic, with no zero-point energy unless they say so. PET-MAD ran with D3 dispersion. The slab is Ir72, with its lowest 36 atoms held, in a cell of 1.09 nm² by 25 Å, with a dipole correction. Its k-mesh is 2×2 shifted for structures and 3×3 shifted for energies, which are extrapolated from a Gaussian smearing of 0.2 eV. Each energy had a search for lower electronic states. rev-vdW-DF2's also tested for a magnet, and the other methods have spin only where it found one. In a bond or a structure the slab's atoms are marked (s) and the layer's (l), and z is from the slab's highest atom under the layer alone. Atoms count as bonded within 1.22 times the sum of their covalent radii plus 0.1 Å, and hollows of different stacking aren't told apart. Wavenumbers are with the slab held still, so by the reduced mass the stretch of a bond to one of its atoms is too low, by up to about half where that atom is much the lighter. The layer is held still too, so the stretch of a heavy atom's bond to one of its light atoms can be several times too low. The layer's copies are spectators, and whatever the equation names is added to them. Every structure has that same count, which stay whole on the slab but are arranged anew, and its energy is taken against the layer alone, as its own search arranged it, which needn't be the lowest way. What is added can squeeze the spectators into the rest of a small cell, which can cost more than on a wide face at this coverage. Only a metal atom that is added, bare or in a complex, may bond to spectators, and not if one of its ligands is their like. Any other bond to one counts as another species, and so as another step. Whether such a layer would form, or last at a process's temperature, isn't tested here. Each reactant and product is at its lowest found, in a cell of its own with the whole layer. But H2* was sought by landing the free molecule, so a lower form may lie behind a barrier. A path may pass through such a form, and the values still count from the given one.", "the_layer_alone_in_rev-vdW-DF2": {"copies_by_their_bonds": {"H to 2 Ir": 10}}, "search": "The learned potential PET-MAD began 18 scans and 40 guesses with the bonds half made, tried tops in 64 further arrangements of the spectators, and refined the lowest. DFT tried 2 of its lowest paths, and a lower one may exist. Moves between sites, of the spectators too, are taken to be faster than the step.", "known_errors": ["Against 15 barriers of small molecules on Ru, Rh, Ir and NiAl, derived from measurements (three are those of functionals that match molecular beams, one of them RPBE), the mean absolute error was 0.41 eV (46% of the mean size) in rev-vdW-DF2, 0.50 (55%) in r²SCAN+rVV10, 0.35 (39%) in optB88-vdW and 0.16 (18%) in RPBE. On average rev-vdW-DF2 put the 7 from the gas 0.56 eV (77%) too low, the 5 splittings on the surface 0.29 eV (31%) too low and the 3 recombinations 0.28 eV (22%) too high. In rev-vdW-DF2, 29 differences between them of over 0.2 eV (0.87 on average) were 58% off, and 86% had the right sign. So rev-vdW-DF2 missed our pass mark (0.2 eV and 25%, with differences under 50% off and 85% right in sign). RPBE met it. Trends between faces are barely tested. No measured case had a halogen, a precursor or a large ligand, or was on Mo or a silicide.", "That check is of clean faces. Among spectators only two values were checked, water's binding among O on Ru and CO's barrier to burning among O on Rh (with 0.44 of a layer, against the measured 0.5), and the mean absolute error was 0.18 eV (20% of the mean size) in rev-vdW-DF2, 0.33 (37%) in r²SCAN+rVV10, 0.18 (21%) in optB88-vdW and 0.27 (30%) in RPBE. These are too few for a pass.", "A lower arrangement may exist. A fragment that is no step's reactant has seldom had such a start.", "Of 161 random states and tops on covered faces, a search twice as long from another seed found one lower by over 0.1 eV for 29 (18%), by 1.12 eV at most, and only a higher one for 25. It found one for 1 of the 2 that had none.", "In 14 random cases with no spin in the narrower cells, VASP's r²SCAN+rVV10 gave the saddles' heights over their two ends within 0.008 eV of this program's on average (1.0% of their mean size), and 0.04 eV at worst."], "outcome": "The top is a saddle that was converged on DFT's forces, with a negative curvature along its mode. DFT relaxations from its two sides gave the structures before and after it. Those could stop at 0.05 eV/Å, so either may be a shelf and no true minimum. The saddle's mode hardly changes the reacting H–H distance, so it's mainly another motion, such as a turn, a slide or an approach to the slab.", "top_above_the_reactants_eV": {"covered": {"rev-vdW-DF2": 0.11, "r²SCAN+rVV10": 0.04, "optB88-vdW": 0.14, "RPBE": 0.24, "range": "0.20 eV, 151% of their mean size (0.10 eV without RPBE)"}, "clean": {"rev-vdW-DF2": 0.1, "r²SCAN+rVV10": 0.04, "optB88-vdW": 0.12, "RPBE": 0.23}}, "top_above_the_free_molecule_eV": {"covered": {"rev-vdW-DF2": 0.05, "r²SCAN+rVV10": -0.03, "optB88-vdW": 0.05, "RPBE": 0.26, "range": "0.29 eV, of values near zero (0.08 eV without RPBE)", "signs": "too near zero to tell"}, "clean": {"rev-vdW-DF2": 0.04, "r²SCAN+rVV10": -0.03, "optB88-vdW": 0.04, "RPBE": 0.24}}, "top_above_the_products_eV": {"covered": {"rev-vdW-DF2": 0.93, "r²SCAN+rVV10": 1.14, "optB88-vdW": 0.8, "RPBE": 0.83, "range": "0.34 eV, 37% of their mean size (0.34 eV without RPBE)"}, "clean": {"rev-vdW-DF2": 1.58, "r²SCAN+rVV10": 1.8, "optB88-vdW": 1.47, "RPBE": 1.54}}, "reaction_energy_eV": {"covered": {"rev-vdW-DF2": -0.81, "r²SCAN+rVV10": -1.1, "optB88-vdW": -0.66, "RPBE": -0.59, "range": "0.51 eV, 65% of their mean size (0.44 eV without RPBE)", "signs": "agree"}, "clean": {"rev-vdW-DF2": -1.48, "r²SCAN+rVV10": -1.76, "optB88-vdW": -1.35, "RPBE": -1.31}}, "rise_of_the_top_from_the_clean_face_eV": {"rev-vdW-DF2": 0.01, "r²SCAN+rVV10": 0.0, "optB88-vdW": 0.0, "RPBE": 0.02, "range": "0.02 eV, of values near zero (0.01 eV without RPBE)", "signs": "too near zero to tell"}, "rates": {"about": "By transition-state theory, at kT/h over the highest in free energy of the top and the two sides, with no tunnelling, diffusion or count of equivalent paths. Where two fragments meet, a constant is per site, and is to be multiplied by both coverages. The adsorbate's atoms vibrate harmonically on a rigid slab, with imaginary modes and those under 50 cm⁻¹ raised to that, which understates the entropy of what is loosely bound. They leave out the layer's own vibrations and the entropy of its arrangements.", "°C": [200, 300, 400], "forward": {"rev-vdW-DF2_zero_point_change_to_the_top_eV": 0.02, "rev-vdW-DF2_prefactor_over_the_top_at_300_°C_per_s": "1.2e+11", "log10_rate_constant_per_s": {"rev-vdW-DF2": [9.7, 9.9, 10.0], "r²SCAN+rVV10": [10.5, 10.6, 10.6], "optB88-vdW": [9.4, 9.7, 9.8], "RPBE": [8.4, 8.8, 9.1], "range": [2.1, 1.8, 1.5], "range_without_RPBE": [1.1, 0.9, 0.8]}}, "backward": {"rev-vdW-DF2_zero_point_change_to_the_top_eV": -0.04, "rev-vdW-DF2_prefactor_over_the_top_at_300_°C_per_s": "2.3e+14", "log10_rate_constant_per_s": {"rev-vdW-DF2": [4.7, 6.5, 7.8], "r²SCAN+rVV10": [2.4, 4.7, 6.3], "optB88-vdW": [6.1, 7.7, 8.8], "RPBE": [5.7, 7.4, 8.6], "range": [3.7, 3.0, 2.5], "range_without_RPBE": [3.7, 3.0, 2.5]}}, "from_the_gas": {"about": "Of an ideal gas that is trapped at every collision, and then either leaves or takes this step, on 15 sites a nm². It assumes a free way to where the path begins, which may be a ready hole in the layer, so the real chance may be orders of magnitude lower.", "collisions_per_site_and_s_at_10_Pa": [57000.0, 52000.0, 48000.0], "log10_chance_per_collision_if_the_way_in_is_free": {"rev-vdW-DF2": [-1.3, -1.1, -0.9], "r²SCAN+rVV10": [-0.5, -0.5, -0.4], "optB88-vdW": [-1.3, -1.1, -0.9], "RPBE": [-3.6, -2.9, -2.5], "range": [3.1, 2.4, 2.1], "range_without_RPBE": [0.8, 0.6, 0.5]}}}, "in_rev-vdW-DF2": {"apart": {"H2*": "it lies clear of the slab", "H*": "H to 2 Ir"}, "along_the_path": {"before": {"eV_against_the_top_on_the_structures_mesh": -0.1, "parting_H1–H2_Å": 0.75, "bonded": "it lies clear of the slab"}, "top": {"eV_against_the_top_on_the_structures_mesh": 0.0, "parting_H1–H2_Å": 0.77, "bonded": "no bond to the slab"}, "after": {"eV_against_the_top_on_the_structures_mesh": -0.53, "parting_H1–H2_Å": 2.0, "bonded": "H to 1 Ir; H to 3 Ir"}}, "at_the_top": {"bonds_to_the_slab_Å": "none, and the nearest contact is 2.33 Å", "own_bonds_Å": {"H1–H2": 0.77}, "bader_charge_e": 0.03, "bader_charges_e": {"H1": 0.01, "H2": 0.01}, "work_function_eV": {"the_layer_alone": 5.6, "with_it": 5.46}, "wavenumbers_cm-1": "331i 100i 284 299 397 3984", "to_the_nearest_spectators_Å": ["H1–H(l) 2.44", "H1–H(l) 2.46", "H2–H(l) 3.05"], "structure_Å": "H1 0.00 0.00 1.34; H2 0.51 0.54 1.55; H(l) -2.12 -0.45 0.22; H(l) 0.02 -2.20 0.22; H(l) 2.39 2.89 1.05"}}, "notes": ["On the clean face, the saddle's mode hardly changes the reacting H–H distance, so it's mainly another motion, such as a turn, a slide or an approach to the slab."], "doubts": ["Some of these results are doubtful; see the notes after them."], "notes_on_the_results": {"doubts": ["In rev-vdW-DF2 4 of 5 starts of H2* on the clean face didn't stay as they were. The lowest of those became 2 H*, 1.46 eV below the given state, which may be short-lived.", "On PET-MAD 32 of 40 starts of H2* on the clean face broke up, so it may split as it lands. Its state is only the lowest that stayed whole.", "The top has a second imaginary mode, of 100i cm⁻¹, so a lower structure may lie near."]}, "run_times": ["a search for a fragment's layers with the learned potential PET-MAD (98 atoms): 2,523 s on 16 vCPUs (AMD EPYC).", "anneals by molecular dynamics, and relaxations with a learned potential, and not DFT (82 atoms): 110 s on one shared H100.", "relaxations with a learned potential, and not DFT (82 atoms): 1 s on one shared H100.", "rev-vdW-DF2 relaxation of a slab in our DFT code, 4 runs (82 atoms): 57 to 126 s each on 16 vCPUs (AMD EPYC).", "rev-vdW-DF2 single point on a slab in our DFT code, with a search for lower electronic states, 4 runs (82 to 84 atoms): 46 to 333 s each on 16 vCPUs (AMD EPYC, Intel Xeon).", "a search for a fragment's poses with the learned potential PET-MAD (74 atoms): 238 s on 16 vCPUs (Intel Xeon).", "a search for a step's saddles with the learned potential PET-MAD, 2 runs (74 to 84 atoms): 1,188 to 2,955 s each on 16 vCPUs (Intel Xeon).", "a search for a fragment's poses among spectators with the learned potential PET-MAD (84 atoms): 410 s on 16 vCPUs (Intel Xeon).", "rev-vdW-DF2 search for a saddle and its ends in our DFT code, with the learned potential PET-MAD choosing the steps (84 atoms): 958 s on 16 vCPUs (AMD EPYC).", "r²SCAN+rVV10 single point on a slab in our DFT code, with a search for lower electronic states, 2 runs (82 to 84 atoms): 186 to 546 s each on 16 vCPUs (AMD EPYC, Intel Xeon).", "optB88-vdW single point on a slab in our DFT code, with a search for lower electronic states, 2 runs (82 to 84 atoms): 55 to 60 s each on 16 vCPUs (AMD EPYC, Intel Xeon).", "RPBE single point on a slab in our DFT code, with a search for lower electronic states, 2 runs (82 to 84 atoms): 49 to 51 s each on 16 vCPUs (AMD EPYC).", "rev-vdW-DF2 force constants of an adsorbate by finite differences in our DFT code (84 atoms): 184 s on 16 vCPUs (AMD EPYC)."]}